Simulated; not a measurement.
{"material": "amorphous Be₂Y₂O₅ on monolayer WSe₂", "family": "amorphous insulators on monolayer channels", "design": {"channel": "WSe2", "host": "Be", "guest": "Y", "share": 0.5, "nitrogen": 0}, "what": "one periodic stack of amorphous Be₂Y₂O₅ and monolayer WSe₂, with two interfaces", "formula": "Be30W12Y30H8O79Se24", "method": "A stack is periodic, with one perfect trigonal prismatic sheet of 12 formula units between the two faces of a film of the insulator. The film was melted and quenched alone by the learned potential PET-MAD, with every mass set to 25 u, and four hydrogens on each face, which extra anions balance (two H₂O in an oxide). Restraints kept it within 21 Å, the anions apart, and each hydrogen on an anion near its face. That potential, with D3's dispersion, laid the sheet on the film and set the stack's height. Then r²SCAN+rVV10 relaxed its atoms for up to about eight steps at Γ, and r²SCAN at one other k-point lined up the sheet and the film's middle by the potentials at their atoms. The insulator's edges are medians over 6 cells of the glass alone, which PET-MAD quenched and r²SCAN relaxed. They are from PBE0 with 1/ε∞ of exact exchange, in one snapshot of PET-MAD's zero-point and 300 K vibrations. The sheet is cut from the 2H crystal, as r²SCAN+rVV10 relaxes that. Its edges are the free sheet's in HSE06, each moved as spin–orbit coupling moves r²SCAN's. The code is our DFT code, but for the crystal, the spin–orbit shifts and the glass's ε∞, which are VASP's.", "check_against_measurements": {"summary": "This method failed its check, against 20 barriers for holes by photoemission on MoS₂ and WS₂ of one or more layers. A change of insulator was 1.31 eV off (root mean square), where 0.5 was allowed and predicting no change gives 1.28. The values were 1.0 eV off, and the worst, one each of TiO₂ and ZnO, 2.5 eV. Three changes of channel on silica were 0.95 eV off, against 0.57. Six conduction edges by internal photoemission were from 0.4 eV too low to 1.4 eV too high. These figures are from before hydrogen was tethered to the anions in the melt. The channel's gap, which the barrier for electrons subtracts, is unchecked, as are the density, the permittivity and the bonds.", "properties": {}}, "caveats": ["The barriers rest on the dipoles of the film's faces, which the potential and the assumed amount of hydrogen set, and the standard errors leave that out. The potential feels no long-range field, and nothing keeps a film unpolarised. So a stack's barriers are for the film's middle, between faces whose own can differ by 2 eV. An insulator that is grown on a sheet may meet it quite differently, and its screening of the sheet's gap isn't included.", "A stack has a gap if r²SCAN gives it over 0.3 eV at its one k-point. The others are averaged in, and the mean is unsound if they are the majority.", "By our own rule, a cell is partly crystallised if its cations' strongest Bragg peak is over half a perfect crystal's. Glassy ones have 0.15 to 0.4 of it, and some lie between.", "The hybrid's gaps of these glasses can miss those of real films by about 2 eV either way. Silica's is 9.9 eV against a measured 8.9 (Afanas'ev and Stesmans, 2000).", "The quick quench leaves defects in some films, such as molecules of water, or silicon with under four anions."], "this_stack": {"electron_barrier_ev": 3.093, "hole_barrier_ev": 1.723, "r2scan_gap_at_one_k_point_ev": 1.869}, "mean_of_all_stacks": {"electron_barrier_ev": 2.853, "hole_barrier_ev": 1.963, "percent_with_a_gap": 100.0}, "partly_crystallised": false, "strongest_bragg_peak_of_the_cations": 0.139, "closest_pair_across_without_hydrogen": {"atoms": "Se–Y", "angstrom": 3.03}, "hydrogens_on_no_anion": 0, "oxygens_with_two_or_more_hydrogens": 0, "quench_ps": 14.7, "structure_from_learned_potential": {"lattice_angstrom": [[11.424, 0.0, 0.0], [-5.712, 9.894, 0.0], [0.0, 0.0, 23.36]], "sites_fractional": [["W", 0.1712, 0.6723, 0.0623], ["Se", 0.8372, 0.3397, 0.9903], ["Se", 0.8369, 0.3386, 0.1332], ["W", 0.3367, 0.0059, 0.0617], ["Se", 0.0046, 0.6714, 0.9914], ["Se", 0.0045, 0.6738, 0.1331], ["W", 0.1709, 0.1732, 0.0612], ["Se", 0.8352, 0.8398, 0.9924], ["Se", 0.8386, 0.8409, 0.1329], ["W", 0.3362, 0.5051, 0.0622], ["Se", 0.0034, 0.1731, 0.9903], ["Se", 0.0048, 0.1734, 0.1323], ["W", 0.5031, 0.8395, 0.0624], ["Se", 0.171, 0.5061, 0.9904], ["Se", 0.1698, 0.5052, 0.1336], ["W", 0.5039, 0.3405, 0.0619], ["Se", 0.1709, 0.0062, 0.9898], ["Se", 0.1708, 0.0067, 0.1327], ["W", 0.67, 0.6722, 0.0628], ["Se", 0.338, 0.3404, 0.9902], ["Se", 0.3365, 0.3386, 0.1331], ["W", 0.8368, 0.0079, 0.0621], ["Se", 0.504, 0.6725, 0.9922], ["Se", 0.5029, 0.6723, 0.1337], ["W", 0.6711, 0.1735, 0.0615], ["Se", 0.3373, 0.8388, 0.9908], ["Se", 0.3367, 0.8403, 0.1334], ["W", 0.838, 0.5056, 0.0622], ["Se", 0.5041, 0.1742, 0.9915], ["Se", 0.5037, 0.1724, 0.1326], ["W", 0.0051, 0.84, 0.0616], ["Se", 0.6719, 0.5069, 0.9912], ["Se", 0.672, 0.5067, 0.133], ["W", 0.0039, 0.3399, 0.0615], ["Se", 0.6692, 0.0053, 0.9903], ["Se", 0.6699, 0.0072, 0.1328], ["Y", 0.6312, 0.7579, 0.4646], ["O", 0.0183, 0.073, 0.8035], ["O", 0.1954, 0.2507, 0.5917], ["Y", 0.814, 0.4812, 0.6733], ["Be", 0.2742, 0.3613, 0.3307], ["O", 0.2808, 0.5447, 0.5629], ["O", 0.0203, 0.6506, 0.6748], ["O", 0.6791, 0.4648, 0.6013], ["O", 0.2369, 0.4906, 0.4415], ["Be", 0.3362, 0.7298, 0.6853], ["O", 0.0267, 0.5675, 0.33], ["O", 0.0587, 0.8977, 0.7166], ["O", 0.4446, 0.7157, 0.409], ["Be", 0.828, 0.9876, 0.4255], ["O", 0.2044, 0.064, 0.5255], ["Y", 0.6084, 0.2013, 0.3209], ["Be", 0.0657, 0.9844, 0.6606], ["O", 0.4728, 0.0748, 0.644], ["O", 0.2674, 0.2581, 0.2795], ["Be", 0.8497, 0.172, 0.2717], ["Be", 0.8043, 0.3606, 0.4677], ["O", 0.2199, 0.0549, 0.6368], ["O", 0.218, 0.5762, 0.7025], ["O", 0.0105, 0.8636, 0.3638], ["Y", 0.123, 0.5556, 0.6161], ["O", 0.5042, 0.551, 0.6093], ["O", 0.228, 0.2557, 0.3893], ["O", 0.9791, 0.8609, 0.6119], ["O", 0.5353, 0.3573, 0.2534], ["O", 0.443, 0.7761, 0.7374], ["O", 0.4505, 0.7243, 0.6423], ["Y", 0.1082, 0.0451, 0.4276], ["Be", 0.9956, 0.6379, 0.5002], ["O", 0.2818, 0.8095, 0.6442], ["O", 0.4711, 0.2832, 0.3523], ["O", 0.9108, 0.3252, 0.282], ["Y", 0.6983, 0.7909, 0.8686], ["O", 0.6903, 0.9607, 0.8209], ["Y", 0.8738, 0.9251, 0.3123], ["O", 0.0763, 0.9919, 0.271], ["Be", 0.2343, 0.8783, 0.3817], ["Y", 0.9228, 0.6441, 0.3838], ["O", 0.579, 0.5676, 0.8706], ["O", 0.9902, 0.1668, 0.2685], ["Y", 0.086, 0.6071, 0.7622], ["O", 0.8492, 0.2754, 0.4342], ["Be", 0.3764, 0.2865, 0.3988], ["Y", 0.461, 0.8772, 0.8176], ["O", 0.7003, 0.2491, 0.6864], ["Be", 0.7201, 0.1326, 0.4342], ["O", 0.4701, 0.7111, 0.8587], ["Y", 0.8273, 0.9749, 0.7538], ["O", 0.5149, 0.0669, 0.7568], ["O", 0.4225, 0.2929, 0.4616], ["Y", 0.7344, 0.2432, 0.78], ["O", 0.6837, 0.1075, 0.5683], ["Be", 0.1561, 0.2294, 0.6551], ["O", 0.8815, 0.5178, 0.4684], ["O", 0.0078, 0.7766, 0.4885], ["O", 0.5074, 0.7648, 0.5361], ["Y", 0.2881, 0.3733, 0.5106], ["Be", 0.5664, 0.8333, 0.6938], ["O", 0.8146, 0.6775, 0.6857], ["O", 0.7468, 0.6903, 0.5217], ["Be", 0.3953, 0.2365, 0.2857], ["Y", 0.4072, 0.5382, 0.7037], ["O", 0.4825, 0.8275, 0.3086], ["O", 0.3049, 0.0993, 0.7858], ["O", 0.8491, 0.4726, 0.7684], ["O", 0.6796, 0.7954, 0.6953], ["Y", 0.612, 0.2476, 0.5898], ["O", 0.7639, 0.425, 0.333], ["O", 0.4793, 0.5431, 0.47], ["O", 0.7991, 0.9723, 0.5776], ["O", 0.5853, 0.2935, 0.815], ["O", 0.8916, 0.919, 0.4697], ["Be", 0.8993, 0.4397, 0.312], ["O", 0.2115, 0.7478, 0.4125], ["Be", 0.9722, 0.763, 0.6787], ["O", 0.2155, 0.8553, 0.315], ["O", 0.9362, 0.7928, 0.8731], ["Y", 0.6355, 0.4771, 0.4832], ["O", 0.0709, 0.4386, 0.8225], ["O", 0.4361, 0.2852, 0.5814], ["Be", 0.1114, 0.9047, 0.31], ["Y", 0.4896, 0.9134, 0.5954], ["Be", 0.5761, 0.0903, 0.6932], ["O", 0.1637, 0.412, 0.3218], ["Y", 0.7432, 0.7486, 0.6111], ["Y", 0.1064, 0.2804, 0.7779], ["O", 0.4511, 0.046, 0.8625], ["O", 0.7157, 0.6029, 0.4077], ["Be", 0.046, 0.3226, 0.2843], ["Be", 0.6111, 0.9247, 0.2757], ["Y", 0.2488, 0.6708, 0.3345], ["O", 0.0772, 0.2112, 0.487], ["Be", 0.2814, 0.1688, 0.587], ["O", 0.2772, 0.0148, 0.4078], ["O", 0.9431, 0.0817, 0.3836], ["O", 0.4116, 0.1057, 0.272], ["O", 0.3401, 0.4468, 0.8121], ["O", 0.7937, 0.6921, 0.2905], ["Be", 0.7105, 0.6912, 0.7287], ["O", 0.2145, 0.8111, 0.7869], ["Y", 0.8386, 0.1683, 0.6466], ["Be", 0.4348, 0.6381, 0.5836], ["Y", 0.3019, 0.982, 0.7074], ["Be", 0.1228, 0.1431, 0.269], ["O", 0.734, 0.0198, 0.4682], ["Be", 0.7403, 0.0323, 0.534], ["O", 0.0089, 0.0956, 0.6617], ["Be", 0.8825, 0.789, 0.4923], ["Be", 0.4512, 0.5706, 0.8511], ["O", 0.7726, 0.7617, 0.7892], ["Y", 0.3018, 0.6916, 0.4852], ["O", 0.1132, 0.6568, 0.5382], ["O", 0.9221, 0.3829, 0.6222], ["Be", 0.5471, 0.8133, 0.3636], ["Be", 0.3932, 0.5491, 0.4132], ["O", 0.5845, 0.5363, 0.7377], ["O", 0.6992, 0.8689, 0.2477], ["O", 0.59, 0.105, 0.4034], ["O", 0.3704, 0.9256, 0.5236], ["Y", 0.103, 0.9395, 0.8105], ["O", 0.2303, 0.3312, 0.7021], ["O", 0.4151, 0.4927, 0.3539], ["O", 0.8968, 0.2026, 0.7421], ["O", 0.6408, 0.9928, 0.6806], ["Y", 0.0144, 0.0641, 0.5558], ["Y", 0.6075, 0.5043, 0.3281], ["Y", 0.4437, 0.1084, 0.4639], ["Y", 0.6833, 0.5095, 0.8106], ["Be", 0.5291, 0.4325, 0.6027], ["O", 0.701, 0.8659, 0.3794], ["Y", 0.0524, 0.3049, 0.4092], ["O", 0.7002, 0.0794, 0.2808], ["O", 0.6595, 0.2952, 0.4965], ["Y", 0.1722, 0.8749, 0.565], ["Be", 0.4542, 0.142, 0.8076], ["H", 0.5363, 0.3579, 0.2125], ["H", 0.6534, 0.7735, 0.2405], ["H", 0.8287, 0.6792, 0.2551], ["H", 0.3434, 0.014, 0.2834], ["H", 0.1013, 0.4605, 0.8616], ["H", 0.4636, 0.0859, 0.8997], ["H", 0.9643, 0.7764, 0.9097], ["H", 0.3769, 0.3867, 0.8096]]}, "structure_after_r2scan": {"lattice_angstrom": [[11.424, 0.0, 0.0], [-5.712, 9.894, 0.0], [0.0, 0.0, 23.36]], "sites_fractional": [["W", 0.2287, 0.7014, 0.0596], ["Se", 0.894, 0.3682, 0.9872], ["Se", 0.8944, 0.3679, 0.1309], ["W", 0.3928, 0.0337, 0.0596], ["Se", 0.0615, 0.7011, 0.9882], ["Se", 0.0609, 0.7019, 0.1307], ["W", 0.2275, 0.2003, 0.0585], ["Se", 0.8931, 0.8678, 0.9872], ["Se", 0.8951, 0.8689, 0.1312], ["W", 0.3914, 0.532, 0.0588], ["Se", 0.0602, 0.201, 0.9873], ["Se", 0.0614, 0.2013, 0.13], ["W", 0.5609, 0.8702, 0.0609], ["Se", 0.2268, 0.5348, 0.9872], ["Se", 0.2267, 0.5337, 0.1309], ["W", 0.5601, 0.3691, 0.0592], ["Se", 0.2275, 0.0338, 0.987], ["Se", 0.2268, 0.0346, 0.1312], ["W", 0.7292, 0.7013, 0.0599], ["Se", 0.3937, 0.3673, 0.9867], ["Se", 0.3911, 0.3666, 0.1303], ["W", 0.8934, 0.0341, 0.0592], ["Se", 0.5611, 0.7029, 0.9908], ["Se", 0.559, 0.6989, 0.1305], ["W", 0.7286, 0.2017, 0.0592], ["Se", 0.3949, 0.8681, 0.9883], ["Se", 0.3933, 0.8686, 0.1322], ["W", 0.8937, 0.5339, 0.0593], ["Se", 0.561, 0.2021, 0.9888], ["Se", 0.5609, 0.201, 0.1306], ["W", 0.0609, 0.8689, 0.0591], ["Se", 0.7277, 0.5347, 0.9877], ["Se", 0.7281, 0.5345, 0.1312], ["W", 0.0605, 0.3684, 0.0588], ["Se", 0.7265, 0.0336, 0.9877], ["Se", 0.7293, 0.0368, 0.1315], ["Y", 0.6162, 0.7539, 0.468], ["O", 0.0048, 0.068, 0.8084], ["O", 0.1769, 0.2427, 0.5936], ["Y", 0.8019, 0.4747, 0.6742], ["Be", 0.2544, 0.3465, 0.3296], ["O", 0.2673, 0.5395, 0.5656], ["O", 0.0059, 0.6476, 0.6767], ["O", 0.663, 0.4592, 0.6039], ["O", 0.2215, 0.4782, 0.4438], ["Be", 0.323, 0.7278, 0.6889], ["O", 0.01, 0.5589, 0.328], ["O", 0.0447, 0.8926, 0.7185], ["O", 0.4266, 0.7016, 0.4086], ["Be", 0.8109, 0.9774, 0.426], ["O", 0.1927, 0.0601, 0.5267], ["Y", 0.5906, 0.1873, 0.3225], ["Be", 0.0487, 0.9782, 0.6627], ["O", 0.4576, 0.0727, 0.6432], ["O", 0.2559, 0.2532, 0.2759], ["Be", 0.8361, 0.1621, 0.2725], ["Be", 0.7897, 0.3534, 0.4681], ["O", 0.2021, 0.0498, 0.6374], ["O", 0.2042, 0.5777, 0.7069], ["O", 0.9984, 0.8549, 0.3645], ["Y", 0.1116, 0.5523, 0.6201], ["O", 0.4897, 0.5462, 0.6135], ["O", 0.2024, 0.2367, 0.3845], ["O", 0.9615, 0.8518, 0.6155], ["O", 0.5254, 0.3597, 0.2517], ["O", 0.4339, 0.7725, 0.7398], ["O", 0.4386, 0.721, 0.6449], ["Y", 0.0947, 0.0385, 0.4282], ["Be", 0.983, 0.6311, 0.5025], ["O", 0.2702, 0.8073, 0.6462], ["O", 0.4541, 0.2691, 0.3502], ["O", 0.8975, 0.3156, 0.2819], ["Y", 0.6576, 0.79, 0.8693], ["O", 0.6669, 0.9622, 0.8226], ["Y", 0.8626, 0.9159, 0.314], ["O", 0.0662, 0.9842, 0.2715], ["Be", 0.2167, 0.8645, 0.3829], ["Y", 0.9133, 0.6361, 0.386], ["O", 0.5631, 0.5672, 0.8728], ["O", 0.9779, 0.1588, 0.2679], ["Y", 0.0637, 0.6119, 0.7675], ["O", 0.8322, 0.2654, 0.4349], ["Be", 0.3641, 0.2998, 0.3942], ["Y", 0.433, 0.8755, 0.8161], ["O", 0.6849, 0.2434, 0.6855], ["Be", 0.7021, 0.1229, 0.4359], ["O", 0.4393, 0.7007, 0.8595], ["Y", 0.8146, 0.9757, 0.7582], ["O", 0.4973, 0.0665, 0.7563], ["O", 0.4035, 0.2917, 0.4585], ["Y", 0.7135, 0.2348, 0.7803], ["O", 0.6708, 0.1036, 0.5692], ["Be", 0.1393, 0.2229, 0.6574], ["O", 0.8719, 0.5103, 0.47], ["O", 0.9927, 0.769, 0.4912], ["O", 0.4911, 0.7591, 0.5381], ["Y", 0.2739, 0.3661, 0.5141], ["Be", 0.5548, 0.8312, 0.6956], ["O", 0.7982, 0.6704, 0.6918], ["O", 0.7318, 0.6851, 0.5244], ["Be", 0.385, 0.2328, 0.2827], ["Y", 0.3912, 0.5362, 0.7074], ["O", 0.4703, 0.8113, 0.3072], ["O", 0.2872, 0.0997, 0.7851], ["O", 0.8287, 0.4566, 0.7672], ["O", 0.6736, 0.7999, 0.6991], ["Y", 0.5968, 0.2427, 0.5897], ["O", 0.7468, 0.4098, 0.3335], ["O", 0.4654, 0.5401, 0.4749], ["O", 0.7838, 0.9659, 0.5791], ["O", 0.5701, 0.2935, 0.8175], ["O", 0.8768, 0.9112, 0.4706], ["Be", 0.8832, 0.4288, 0.3117], ["O", 0.1871, 0.7306, 0.4134], ["Be", 0.9553, 0.7575, 0.6803], ["O", 0.2034, 0.8457, 0.3157], ["O", 0.9568, 0.6977, 0.8384], ["Y", 0.6187, 0.4715, 0.4851], ["O", 0.0691, 0.4476, 0.8238], ["O", 0.4197, 0.283, 0.5796], ["Be", 0.1008, 0.8973, 0.311], ["Y", 0.4746, 0.9086, 0.5964], ["Be", 0.5609, 0.088, 0.6925], ["O", 0.1537, 0.4082, 0.3204], ["Y", 0.7266, 0.7407, 0.615], ["Y", 0.0909, 0.2782, 0.7804], ["O", 0.4232, 0.0456, 0.8639], ["O", 0.7039, 0.5918, 0.4093], ["Be", 0.0333, 0.3149, 0.2841], ["Be", 0.6006, 0.9126, 0.2757], ["Y", 0.2318, 0.66, 0.3344], ["O", 0.0637, 0.2019, 0.4875], ["Be", 0.2646, 0.1627, 0.5872], ["O", 0.2583, 0.9992, 0.4096], ["O", 0.9244, 0.0717, 0.384], ["O", 0.4021, 0.1029, 0.2654], ["O", 0.3202, 0.4358, 0.8166], ["O", 0.7803, 0.6819, 0.2922], ["Be", 0.699, 0.6944, 0.7344], ["O", 0.2192, 0.8207, 0.7837], ["Y", 0.8236, 0.1628, 0.6476], ["Be", 0.4205, 0.6333, 0.5864], ["Y", 0.2895, 0.9819, 0.7069], ["Be", 0.1108, 0.135, 0.2683], ["O", 0.7173, 0.0103, 0.4693], ["Be", 0.7259, 0.0262, 0.5352], ["O", 0.9927, 0.0885, 0.6649], ["Be", 0.867, 0.7812, 0.4942], ["Be", 0.4309, 0.5616, 0.8527], ["O", 0.7637, 0.7697, 0.7973], ["Y", 0.2849, 0.6815, 0.487], ["O", 0.1009, 0.651, 0.5408], ["O", 0.9114, 0.3778, 0.6248], ["Be", 0.5316, 0.7984, 0.3636], ["Be", 0.3775, 0.5373, 0.4173], ["O", 0.57, 0.5455, 0.7461], ["O", 0.6917, 0.8609, 0.2467], ["O", 0.5711, 0.095, 0.4053], ["O", 0.3553, 0.9206, 0.5243], ["Y", 0.0912, 0.933, 0.8094], ["O", 0.2133, 0.3273, 0.7039], ["O", 0.3983, 0.4615, 0.3631], ["O", 0.8813, 0.1987, 0.7454], ["O", 0.6241, 0.9898, 0.6814], ["Y", 0.9987, 0.0553, 0.5568], ["Y", 0.5985, 0.4918, 0.3298], ["Y", 0.4238, 0.1066, 0.4639], ["Y", 0.6819, 0.5151, 0.8143], ["Be", 0.5132, 0.4275, 0.6045], ["O", 0.685, 0.8542, 0.3803], ["Y", 0.0367, 0.2938, 0.4103], ["O", 0.686, 0.068, 0.2811], ["O", 0.6434, 0.29, 0.4963], ["Y", 0.1589, 0.8687, 0.5664], ["Be", 0.4355, 0.1447, 0.8085], ["H", 0.533, 0.3578, 0.211], ["H", 0.6491, 0.7644, 0.2421], ["H", 0.8179, 0.6689, 0.2574], ["H", 0.3323, 0.0124, 0.277], ["H", 0.137, 0.4865, 0.8535], ["H", 0.4714, 0.1008, 0.8962], ["H", 0.9845, 0.676, 0.8741], ["H", 0.3582, 0.3765, 0.8133]]}, "definitions": "The barrier for holes is the channel's valence edge less the insulator's, and that for electrons is the insulator's conduction edge less the channel's. By our own rule, the glass's valence edge passes over one filled level for every 20 anions, which in oxides usually puts it 0.2 to 0.7 eV under the highest, and with nitrogen can put it further. Its conduction edge passes over up to as many empty levels that are spread over fewer than ten atoms.", "run_times": ["r²SCAN and HSE06 on the channel in our DFT code, 2 runs (3 to 12 atoms): 24 to 45 s each on 16 vCPUs (AMD EPYC, Intel Xeon).", "melt, quench and vibrations of the glass with PET-MAD, 6 runs (117 atoms): 1,626 to 2,444 s each on 4 vCPUs (AMD EPYC).", "r²SCAN relaxation of the glass in our DFT code, 6 runs (117 atoms): 111 to 686 s each on 16 vCPUs (AMD EPYC, Intel Xeon).", "levels of the glass in our DFT code, once with HSE06 and twice with dielectric-dependent PBE0, 6 runs (117 atoms): 167 to 436 s each on 16 vCPUs (AMD EPYC, Intel Xeon).", "melt and quench of the film with PET-MAD, 16 runs (147 atoms): 973 to 2,232 s each on 4 vCPUs (AMD EPYC, Intel Xeon).", "relaxation of the sheet on the film with PET-MAD and D3, 16 runs (183 atoms): 476 to 751 s each on 4 vCPUs (AMD EPYC).", "r²SCAN+rVV10 relaxation of the stack in our DFT code, 16 runs (183 atoms): 81 to 248 s each on 16 vCPUs (AMD EPYC, Intel Xeon)."]}